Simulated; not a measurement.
{"formula": "Zr2SnC", "space_group": "P6_3/mmc", "property": "the elastic constants, and the bulk, shear and Young's moduli", "method": {"name": "small strains, starting from the crystal as relaxed in BEEF-vdW", "program": "VASP 6.6.1", "run_in": "BEEF-vdW", "as_run": ["VASP strained the relaxed crystal, in BEEF-vdW."], "in_general": "The cell is strained slightly along each independent direction, its atoms are relaxed, and the elastic constants are read from the stresses, in the ground state's own method and magnetic order. The moduli are Hill's means for a dense polycrystal at 0 K. They say how a perfect crystal gives at first, and nothing of when it yields or breaks. Our DFT code, VASP or ABINIT gives the forces and stresses, and our own scripts fit the constants to them. Outside our DFT code they also relax the atoms, and they correct VASP's stress for its cutoff."}, "notes": ["VASP strained the relaxed crystal, in BEEF-vdW."], "values": {"bulk_modulus_in_GPa": 129, "shear_modulus_in_GPa": 82, "Young's_modulus_in_GPa": 202}, "structure": {"cell": {"a": 3.382, "c": 14.713}, "sites": [["Zr", "4f", "1/3", "2/3", 0.5849], ["Sn", "2c", "1/3", "2/3", 0.25], ["C", "2a", 0, 0, 0]], "relaxed_in": "BEEF-vdW", "starting_structure": "a calculated one from the Materials Project"}, "notes_on_the_results": {"notes": ["Elastic constants in GPa (atoms relaxed under strains of about 2%, x along a and y in the plane of a and b): C₁₁ = 225, C₁₂ = 63.4, C₁₃ = 87.9, C₃₃ = 233, C₄₄ = 91.2.", "A polycrystal, by Hill's mean: bulk modulus 129 GPa, shear modulus 81.7 GPa, Young's modulus 202 GPa, Poisson's ratio 0.24."]}, "run_times": {"this_calculation": ["The learned potential PET-OMat, finite-difference Hessian to precondition DFT's relaxation, 4 runs (8 atoms): 8 to 10 s each on 4 vCPUs (AMD EPYC), summing to 37 s.", "VASP, BEEF-vdW relaxation in a fixed cell for the elastic constants, 4 runs (8 atoms, 2,000 k-points, 3 steps): 9.3 to 37 min each on 16 vCPUs (AMD EPYC), summing to 83 min.", "Together these used 22 vCPU-hours."]}}